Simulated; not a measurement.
{"formula": "La3Rh4Sn2", "space_group": "C2/m", "property": "orbital make-up of the electronic states", "method": {"name": "r²SCAN, with Löwdin's projections of the states", "program": "our DFT code", "known_error": "In our tests on 61 crystals, our DFT code and VASP agreed within 0.05 eV on a centre and 1 point on a share nine times in ten, but another choice of orbitals often changes a share by 10 to 60% of itself, and typically moves a centre by 0.1 eV, or by 0.3 for an early metal's d and 0.7 for a metal's p."}, "notes": ["Our DFT code projects the states on free atoms' orbitals, made orthogonal by Löwdin's method, and our own script averages over energy, so counts and shares are approximate.", "A shell's centre is the mean energy of the middle 80% of its filled states, over all its element's atoms, and its marks are the means around their 10% and 90% points. Its count includes its share of the bonds, so a formally empty shell has one too.", "Energies are from the Fermi level, and states are counted down to −12 eV, or −17 for La 5d, Sn 5s and Sn 5p. A shell may have gaps between its marks, so its centre is a mean and needn't be a level. Weight in a distant band can pull a mark far out, and the centre too.", "Densities of states are of both spins, and are converged to about 5%, except beside narrow peaks and in dips. Those at the Fermi level are averaged over about 0.1 eV, so beside a steep edge they take in its tail.", "The rest of the states lies in shells that aren't named, such as most elements' outer s, or in no orbital, as between the atoms. Most metals' empty p shells aren't projected on, so their neighbours' counts and shares take in part of that weight.", "The d shell of La is wide enough to take in part of the neighbours' states, so its weight in the filled states and at the Fermi level can be too high.", "The f shell of La is empty in the free atom, so its count is mixed in from other states, and its weight in the filled states and at the Fermi level depends much on the projection.", "These states are calculated without spin–orbit coupling, which would split Sn 5p."], "structure": {"cell": {"a": 10.331, "b": 4.491, "c": 8.896, "beta": 95.62}, "sites": [["La", "2a", 0, 0, 0], ["La", "4i", 0.3754, 0, 0.6161], ["Rh", "4i", 0.0895, 0, 0.6331], ["Rh", "4i", 0.2784, 0, 0.9117], ["Sn", "4i", 0.3203, 0, 0.2151]], "relaxed_in": "r²SCAN", "starting_structure": "a calculated one from the Alexandria database"}, "values": {"filled_shells": {"La 5d": {"electrons_per_atom": 2.0, "centre_eV": -2.32, "lower_mark_eV": -5.5, "upper_mark_eV": -0.4}, "La 4f": {"electrons_per_atom": 0.2, "centre_eV": -1.7, "lower_mark_eV": -3.4, "upper_mark_eV": -0.3}, "Rh 4d": {"electrons_per_atom": 8.4, "centre_eV": -2.26, "lower_mark_eV": -3.8, "upper_mark_eV": -1.0}, "Sn 5s": {"electrons_per_atom": 1.3, "centre_eV": -8.08, "lower_mark_eV": -8.6, "upper_mark_eV": -4.5}, "Sn 5p": {"electrons_per_atom": 2.7, "centre_eV": -2.95, "lower_mark_eV": -4.5, "upper_mark_eV": -0.5}}, "states_at_the_fermi_level_per_eV_per_atom": 0.51, "mean_states_per_eV_per_atom_in_ranges_from_the_fermi_level": {"−1.5 to 0 eV": 0.92, "−0.3 to 0 eV": 0.57, "0 to 0.3 eV": 0.6, "0 to 1.5 eV": 0.67}, "shares_at_the_fermi_level_percent": {"Rh 4d": 33, "La 5d": 30, "Sn 5p": 19, "La 4f": 4, "Sn 5s": 1, "the rest": 12}, "states_at_the_fermi_level_per_eV_per_atom_of_its_element": {"La 5d": 0.47, "La 4f": 0.064, "Rh 4d": 0.38, "Sn 5s": 0.031, "Sn 5p": 0.45}}, "ground_state": {"method": "r²SCAN", "program": "our DFT code", "energy_above_hull_meV_per_atom": 53, "magnetic_order": "none"}, "notes_on_the_results": {"notes": ["Within 1.5 eV of the Fermi level the density of states, per eV and atom and averaged over about 0.1 eV, is highest (1.86) at −1.35 eV. Within 1.5 eV of the Fermi level it is lowest (0.50) at −0.05 eV."]}, "run_times": {"this_property": ["Our DFT code, r²SCAN single point with density of states (9 atoms, 324 k-points, 2,048-point k-mesh for the density of states): 53 s on 16 vCPUs (AMD EPYC)."]}}